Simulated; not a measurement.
{"material": "amorphous Y₀.₆In₀.₄O₁.₅ on 4H-SiC", "family": "amorphous insulators on GaN and silicon carbide", "design": {"channel": "4H-SiC", "host": "Y", "guest": "In", "share": 0.4, "nitrogen": 0}, "what": "one periodic stack of amorphous Y₀.₆In₀.₄O₁.₅ and 4H-SiC(0001), with two interfaces", "formula": "In16Y24C120H24O72Si120", "method": "Quenched from the melt with the learned potential PET-MAD, and partly relaxed in r²SCAN with the channel's inner planes held. The barriers use this stack's line-up, HSE06 edges for the channel, and dielectric-dependent PBE0 edges for the vibrating glass. The channel is two mirrored halves, whose backs are capped with hydrogen and face each other across a gap.", "check_against_measurements": {"summary": "Barriers for holes were compared with 18 photoemission values from three groups, mostly of simple oxides on GaN. A change of insulator within one group's values was 0.63 eV off, against 1.03 eV for predicting no change, but among the metal oxides alone it was hardly better than predicting no change. Barriers for electrons failed the same check (1.6 eV off, no better than no change), and oxynitrides, the interface's own dipole and the other properties are unchecked.", "properties": {"barrier for holes": {"bar": "missed, with an error in a change of 0.63 eV, where 0.5 was allowed and predicting no change gives 1.03", "least_change_taken_as_resolved": "0.65 eV"}}, "failed": {"barrier for electrons": "an error in a change of 1.63 eV, against a bar of 0.50 and 1.60 for predicting no change"}}, "known_limit": "Against 12 measured cases on GaN and SiC, ten of this method's conduction edges were within about 0.8 eV, as often high as low. MgO's was about 3 eV too low, and that of an oxide of Al and Ti 1.5 eV too high. So a change in the barrier for electrons between insulators was no better than predicting none.", "caveats": ["By our own rule, a cell is partly crystallised if its cations' strongest Bragg peak is over half a perfect crystal's. Glassy ones have 0.15 to 0.4 of it, and some lie between.", "The hybrid's gaps of these glasses can miss those of real films by about 2 eV either way. Silica's is 9.9 eV against a measured 8.9 (Afanas'ev and Stesmans, 2000), and MgO's barriers on GaN are 2.3 eV for holes and 0.1 for electrons, against a measured 1.2 and 2.8 (Supardan and colleagues, 2019)."], "quench_ps": 13.8, "partly_crystallised": false, "strongest_bragg_peak_of_the_cations": 0.348, "barriers_ev": {"electrons": -0.635, "holes": 1.726}, "r2scan_gap_at_one_k_point_ev": 0.03, "largest_force_left_ev_angstrom": 0.13, "structure_from_learned_potential": {"lattice_angstrom": [[9.228, 5.328, 0.0], [-9.228, 5.328, 0.0], [0.0, 0.0, 45.34]], "sites_fractional": [["Si", 0.9992, 0.5002, 0.6058], ["Si", 0.1688, 0.8354, 0.6041], ["Si", 0.9995, 0.0004, 0.6052], ["Si", 0.1701, 0.3363, 0.6035], ["Si", 0.3329, 0.6657, 0.6027], ["Si", 0.3353, 0.1691, 0.6038], ["Si", 0.5033, 0.5073, 0.6039], ["Si", 0.6642, 0.8364, 0.6055], ["Si", 0.5008, 0.0059, 0.6043], ["Si", 0.6659, 0.3361, 0.6063], ["Si", 0.834, 0.6701, 0.6064], ["Si", 0.8349, 0.1697, 0.6073], ["C", 0.1649, 0.6663, 0.5905], ["C", 0.3332, 0.002, 0.5898], ["C", 0.1662, 0.1671, 0.5907], ["C", 0.3344, 0.5009, 0.5892], ["C", 0.4992, 0.836, 0.5903], ["C", 0.5015, 0.3369, 0.5905], ["C", 0.6706, 0.6728, 0.5907], ["C", 0.8335, 0.0029, 0.5917], ["C", 0.6702, 0.1713, 0.5915], ["C", 0.8337, 0.5027, 0.5919], ["C", 0.0006, 0.8348, 0.591], ["C", 0.0007, 0.3349, 0.5913], ["Si", 0.1658, 0.6663, 0.5491], ["Si", 0.3332, 0.0002, 0.5488], ["Si", 0.1663, 0.1664, 0.5491], ["Si", 0.3334, 0.4999, 0.5484], ["Si", 0.5002, 0.834, 0.5491], ["Si", 0.5006, 0.3339, 0.5492], ["Si", 0.6679, 0.668, 0.5493], ["Si", 0.8331, 0.0007, 0.5498], ["Si", 0.6678, 0.1678, 0.5497], ["Si", 0.8332, 0.5005, 0.5499], ["Si", 0.9996, 0.8334, 0.5494], ["Si", 0.9995, 0.3334, 0.5495], ["C", 0.1667, 0.5, 0.5351], ["C", 0.3333, 0.8333, 0.5351], ["C", 0.1667, 1.0, 0.5351], ["C", 0.3333, 0.3333, 0.5351], ["C", 0.5, 0.6667, 0.5351], ["C", 0.5, 0.1667, 0.5351], ["C", 0.6667, 0.5, 0.5351], ["C", 0.8333, 0.8333, 0.5351], ["C", 0.6667, 1.0, 0.5351], ["C", 0.8333, 0.3333, 0.5351], ["C", 0.0, 0.6667, 0.5351], ["C", 0.0, 0.1667, 0.5351], ["Si", 0.1667, 0.5, 0.4934], ["Si", 0.3333, 0.8333, 0.4934], ["Si", 0.1667, 1.0, 0.4934], ["Si", 0.3333, 0.3333, 0.4934], ["Si", 0.5, 0.6667, 0.4934], ["Si", 0.5, 0.1667, 0.4934], ["Si", 0.6667, 0.5, 0.4934], ["Si", 0.8333, 0.8333, 0.4934], ["Si", 0.6667, 1.0, 0.4934], ["Si", 0.8333, 0.3333, 0.4934], ["Si", 0.0, 0.6667, 0.4934], ["Si", 0.0, 0.1667, 0.4934], ["C", 0.1667, 0.6667, 0.4794], ["C", 0.3333, 0.0, 0.4794], ["C", 0.1667, 0.1667, 0.4794], ["C", 0.3333, 0.5, 0.4794], ["C", 0.5, 0.8333, 0.4794], ["C", 0.5, 0.3333, 0.4794], ["C", 0.6667, 0.6667, 0.4794], ["C", 0.8333, 0.0, 0.4794], ["C", 0.6667, 0.1667, 0.4794], ["C", 0.8333, 0.5, 0.4794], ["C", 0.0, 0.8333, 0.4794], ["C", 0.0, 0.3333, 0.4794], ["Si", 0.1667, 0.6667, 0.4378], ["Si", 0.3333, 0.0, 0.4378], ["Si", 0.1667, 0.1667, 0.4378], ["Si", 0.3333, 0.5, 0.4378], ["Si", 0.5, 0.8333, 0.4378], ["Si", 0.5, 0.3333, 0.4378], ["Si", 0.6667, 0.6667, 0.4378], ["Si", 0.8333, 0.0, 0.4378], ["Si", 0.6667, 0.1667, 0.4378], ["Si", 0.8333, 0.5, 0.4378], ["Si", 0.0, 0.8333, 0.4378], ["Si", 0.0, 0.3333, 0.4378], ["C", 1.0, 0.5, 0.4241], ["C", 0.1667, 0.8333, 0.4241], ["C", 0.0, 0.0, 0.4241], ["C", 0.1667, 0.3333, 0.4241], ["C", 0.3333, 0.6667, 0.4241], ["C", 0.3333, 0.1667, 0.4241], ["C", 0.5, 0.5, 0.4241], ["C", 0.6667, 0.8333, 0.4241], ["C", 0.5, 1.0, 0.4241], ["C", 0.6667, 0.3333, 0.4241], ["C", 0.8333, 0.6667, 0.4241], ["C", 0.8333, 0.1667, 0.4241], ["Si", 1.0, 0.5, 0.3823], ["Si", 0.1667, 0.8333, 0.3823], ["Si", 0.0, 0.0, 0.3823], ["Si", 0.1667, 0.3333, 0.3823], ["Si", 0.3333, 0.6667, 0.3823], ["Si", 0.3333, 0.1667, 0.3823], ["Si", 0.5, 0.5, 0.3823], ["Si", 0.6667, 0.8333, 0.3823], ["Si", 0.5, 1.0, 0.3823], ["Si", 0.6667, 0.3333, 0.3823], ["Si", 0.8333, 0.6667, 0.3823], ["Si", 0.8333, 0.1667, 0.3823], ["C", 0.1667, 0.6667, 0.3684], ["C", 0.3333, 0.0, 0.3684], ["C", 0.1667, 0.1667, 0.3684], ["C", 0.3333, 0.5, 0.3684], ["C", 0.5, 0.8333, 0.3684], ["C", 0.5, 0.3333, 0.3684], ["C", 0.6667, 0.6667, 0.3684], ["C", 0.8333, 0.0, 0.3684], ["C", 0.6667, 0.1667, 0.3684], ["C", 0.8333, 0.5, 0.3684], ["C", 0.0, 0.8333, 0.3684], ["C", 0.0, 0.3333, 0.3684], ["H", 0.1667, 0.6667, 0.3448], ["H", 0.3333, 0.0, 0.3448], ["H", 0.1667, 0.1667, 0.3448], ["H", 0.3333, 0.5, 0.3448], ["H", 0.5, 0.8333, 0.3448], ["H", 0.5, 0.3333, 0.3448], ["H", 0.6667, 0.6667, 0.3448], ["H", 0.8333, 0.0, 0.3448], ["H", 0.6667, 0.1667, 0.3448], ["H", 0.8333, 0.5, 0.3448], ["H", 0.0, 0.8333, 0.3448], ["H", 0.0, 0.3333, 0.3448], ["Si", 0.9948, 0.5003, 0.0001], ["Si", 0.1666, 0.8333, 0.9989], ["Si", 0.0011, 0.9984, 0.9989], ["Si", 0.1606, 0.3374, 0.9998], ["Si", 0.3312, 0.6663, 0.9989], ["Si", 0.3304, 0.1643, 0.9986], ["Si", 0.4883, 0.4942, 0.0], ["Si", 0.6673, 0.8315, 0.9987], ["Si", 0.4997, 0.9969, 0.9983], ["Si", 0.6608, 0.331, 0.9992], ["Si", 0.8261, 0.6632, 0.9994], ["Si", 0.8328, 0.1621, 0.9997], ["C", 0.1644, 0.6652, 0.0134], ["C", 0.3337, 0.9997, 0.0132], ["C", 0.1652, 0.1685, 0.0129], ["C", 0.3277, 0.5003, 0.0145], ["C", 0.4995, 0.8316, 0.013], ["C", 0.4959, 0.3307, 0.0137], ["C", 0.66, 0.6625, 0.0135], ["C", 0.8334, 0.9973, 0.0136], ["C", 0.6655, 0.1653, 0.0128], ["C", 0.8278, 0.4976, 0.0137], ["C", 0.997, 0.8304, 0.0133], ["C", 0.9941, 0.3328, 0.0142], ["Si", 0.1665, 0.6664, 0.0551], ["Si", 0.3336, 0.0001, 0.0548], ["Si", 0.1666, 0.167, 0.0548], ["Si", 0.3324, 0.5003, 0.0555], ["Si", 0.4999, 0.833, 0.0549], ["Si", 0.4993, 0.3327, 0.0552], ["Si", 0.6655, 0.6661, 0.0551], ["Si", 0.8334, 0.9993, 0.0551], ["Si", 0.6663, 0.1664, 0.0548], ["Si", 0.8323, 0.4995, 0.0553], ["Si", 0.9995, 0.8328, 0.0549], ["Si", 0.999, 0.3333, 0.0555], ["C", 0.1667, 0.5, 0.0693], ["C", 0.3333, 0.8333, 0.0693], ["C", 0.1667, 1.0, 0.0693], ["C", 0.3333, 0.3333, 0.0693], ["C", 0.5, 0.6667, 0.0693], ["C", 0.5, 0.1667, 0.0693], ["C", 0.6667, 0.5, 0.0693], ["C", 0.8333, 0.8333, 0.0693], ["C", 0.6667, 1.0, 0.0693], ["C", 0.8333, 0.3333, 0.0693], ["C", 0.0, 0.6667, 0.0693], ["C", 0.0, 0.1667, 0.0693], ["Si", 0.1667, 0.5, 0.1111], ["Si", 0.3333, 0.8333, 0.1111], ["Si", 0.1667, 1.0, 0.1111], ["Si", 0.3333, 0.3333, 0.1111], ["Si", 0.5, 0.6667, 0.1111], ["Si", 0.5, 0.1667, 0.1111], ["Si", 0.6667, 0.5, 0.1111], ["Si", 0.8333, 0.8333, 0.1111], ["Si", 0.6667, 1.0, 0.1111], ["Si", 0.8333, 0.3333, 0.1111], ["Si", 0.0, 0.6667, 0.1111], ["Si", 0.0, 0.1667, 0.1111], ["C", 0.1667, 0.6667, 0.125], ["C", 0.3333, 0.0, 0.125], ["C", 0.1667, 0.1667, 0.125], ["C", 0.3333, 0.5, 0.125], ["C", 0.5, 0.8333, 0.125], ["C", 0.5, 0.3333, 0.125], ["C", 0.6667, 0.6667, 0.125], ["C", 0.8333, 0.0, 0.125], ["C", 0.6667, 0.1667, 0.125], ["C", 0.8333, 0.5, 0.125], ["C", 0.0, 0.8333, 0.125], ["C", 0.0, 0.3333, 0.125], ["Si", 0.1667, 0.6667, 0.1666], ["Si", 0.3333, 0.0, 0.1666], ["Si", 0.1667, 0.1667, 0.1666], ["Si", 0.3333, 0.5, 0.1666], ["Si", 0.5, 0.8333, 0.1666], ["Si", 0.5, 0.3333, 0.1666], ["Si", 0.6667, 0.6667, 0.1666], ["Si", 0.8333, 0.0, 0.1666], ["Si", 0.6667, 0.1667, 0.1666], ["Si", 0.8333, 0.5, 0.1666], ["Si", 0.0, 0.8333, 0.1666], ["Si", 0.0, 0.3333, 0.1666], ["C", 1.0, 0.5, 0.1804], ["C", 0.1667, 0.8333, 0.1804], ["C", 0.0, 0.0, 0.1804], ["C", 0.1667, 0.3333, 0.1804], ["C", 0.3333, 0.6667, 0.1804], ["C", 0.3333, 0.1667, 0.1804], ["C", 0.5, 0.5, 0.1804], ["C", 0.6667, 0.8333, 0.1804], ["C", 0.5, 1.0, 0.1804], ["C", 0.6667, 0.3333, 0.1804], ["C", 0.8333, 0.6667, 0.1804], ["C", 0.8333, 0.1667, 0.1804], ["Si", 1.0, 0.5, 0.2221], ["Si", 0.1667, 0.8333, 0.2221], ["Si", 0.0, 0.0, 0.2221], ["Si", 0.1667, 0.3333, 0.2221], ["Si", 0.3333, 0.6667, 0.2221], ["Si", 0.3333, 0.1667, 0.2221], ["Si", 0.5, 0.5, 0.2221], ["Si", 0.6667, 0.8333, 0.2221], ["Si", 0.5, 1.0, 0.2221], ["Si", 0.6667, 0.3333, 0.2221], ["Si", 0.8333, 0.6667, 0.2221], ["Si", 0.8333, 0.1667, 0.2221], ["C", 0.1667, 0.6667, 0.236], ["C", 0.3333, 0.0, 0.236], ["C", 0.1667, 0.1667, 0.236], ["C", 0.3333, 0.5, 0.236], ["C", 0.5, 0.8333, 0.236], ["C", 0.5, 0.3333, 0.236], ["C", 0.6667, 0.6667, 0.236], ["C", 0.8333, 0.0, 0.236], ["C", 0.6667, 0.1667, 0.236], ["C", 0.8333, 0.5, 0.236], ["C", 0.0, 0.8333, 0.236], ["C", 0.0, 0.3333, 0.236], ["H", 0.1667, 0.6667, 0.2596], ["H", 0.3333, 0.0, 0.2596], ["H", 0.1667, 0.1667, 0.2596], ["H", 0.3333, 0.5, 0.2596], ["H", 0.5, 0.8333, 0.2596], ["H", 0.5, 0.3333, 0.2596], ["H", 0.6667, 0.6667, 0.2596], ["H", 0.8333, 0.0, 0.2596], ["H", 0.6667, 0.1667, 0.2596], ["H", 0.8333, 0.5, 0.2596], ["H", 0.0, 0.8333, 0.2596], ["H", 0.0, 0.3333, 0.2596], ["O", 0.1681, 0.5267, 0.8479], ["O", 0.4417, 0.303, 0.907], ["O", 0.9977, 0.4963, 0.6425], ["Y", 0.2523, 0.2827, 0.9328], ["O", 0.5988, 0.853, 0.7027], ["O", 0.9886, 0.12, 0.8263], ["O", 0.6534, 0.3278, 0.9625], ["Y", 0.4706, 0.3608, 0.6691], ["O", 0.7302, 0.1747, 0.7237], ["O", 0.8059, 0.8647, 0.8509], ["O", 0.8031, 0.558, 0.9052], ["O", 0.4027, 0.5909, 0.8066], ["Y", 0.9526, 0.6656, 0.8012], ["O", 0.9738, 0.4025, 0.907], ["O", 0.1703, 0.8339, 0.9637], ["O", 0.0257, 0.8485, 0.6925], ["O", 0.8416, 0.6806, 0.6428], ["O", 0.3315, 0.6565, 0.6383], ["O", 0.4996, 0.4752, 0.7505], ["Y", 0.5905, 0.2071, 0.7996], ["O", 0.0136, 0.9991, 0.9631], ["Y", 0.405, 0.5719, 0.8631], ["In", 0.159, 0.5456, 0.9334], ["O", 0.6552, 0.8402, 0.6413], ["O", 0.2145, 0.6818, 0.6885], ["Y", 0.1415, 0.6537, 0.7344], ["In", 0.3005, 0.3131, 0.7326], ["O", 0.4383, 0.9376, 0.8999], ["O", 0.8629, 0.2384, 0.8587], ["In", 0.7594, 0.684, 0.8736], ["In", 0.0102, 0.6681, 0.669], ["O", 0.4547, 0.0157, 0.772], ["Y", 0.173, 0.1816, 0.7987], ["O", 0.4607, 0.4757, 0.9647], ["In", 0.0332, 0.1737, 0.6685], ["O", 0.8116, 0.6523, 0.9636], ["Y", 0.7861, 0.3125, 0.6801], ["O", 0.6676, 0.226, 0.9053], ["In", 0.8179, 0.3054, 0.9393], ["O", 0.7459, 0.7101, 0.7191], ["O", 0.0516, 0.5448, 0.7753], ["Y", 0.8096, 0.4074, 0.8727], ["Y", 0.8236, 0.9103, 0.8051], ["O", 0.5076, 0.9933, 0.9623], ["Y", 0.5571, 0.502, 0.8], ["O", 0.2545, 0.0262, 0.8661], ["Y", 0.4511, 0.8405, 0.6679], ["O", 0.8886, 0.6111, 0.8459], ["O", 0.3379, 0.1703, 0.6395], ["Y", 0.9359, 0.2033, 0.7374], ["O", 0.2078, 0.0979, 0.7529], ["O", 0.9846, 0.5017, 0.9636], ["O", 0.0619, 0.9327, 0.8068], ["In", 0.8837, 0.2323, 0.8128], ["O", 0.1791, 0.3392, 0.6398], ["O", 0.0593, 0.161, 0.9034], ["O", 0.3351, 0.6706, 0.9626], ["Y", 0.7981, 0.831, 0.6756], ["In", 0.1718, 0.4897, 0.8022], ["In", 0.0808, 0.3361, 0.8756], ["O", 0.3945, 0.9734, 0.6996], ["O", 0.0285, 0.3359, 0.6956], ["In", 0.8766, 0.9981, 0.932], ["O", 0.9192, 0.5283, 0.7072], ["O", 0.9117, 0.0232, 0.7631], ["O", 0.1624, 0.3367, 0.7646], ["O", 0.5756, 0.6579, 0.9021], ["Y", 0.4599, 0.1137, 0.9285], ["O", 0.3307, 0.1646, 0.9626], ["Y", 0.257, 0.8152, 0.8665], ["O", 0.8467, 0.1796, 0.6436], ["In", 0.5221, 0.6637, 0.7284], ["O", 0.0613, 0.7866, 0.7538], ["O", 0.4071, 0.2475, 0.8056], ["O", 0.9972, 0.9976, 0.6416], ["Y", 0.9982, 0.7425, 0.9318], ["In", 0.98, 0.9138, 0.7347], ["Y", 0.242, 0.0061, 0.6755], ["O", 0.935, 0.8637, 0.9032], ["O", 0.7135, 0.9786, 0.9073], ["In", 0.2359, 0.9495, 0.7803], ["O", 0.2697, 0.4754, 0.9048], ["In", 0.2083, 0.4996, 0.6711], ["O", 0.5968, 0.2246, 0.8476], ["Y", 0.0414, 0.0173, 0.8656], ["O", 0.1724, 0.8355, 0.6402], ["O", 0.1521, 0.3553, 0.9644], ["Y", 0.6174, 0.5125, 0.9317], ["Y", 0.4467, 0.8203, 0.8023], ["O", 0.455, 0.805, 0.8516], ["O", 0.4031, 0.7516, 0.7505], ["O", 0.2361, 0.7996, 0.8117], ["Y", 0.5174, 0.8163, 0.9297], ["O", 0.6616, 0.3397, 0.6422], ["O", 0.1485, 0.7016, 0.906], ["Y", 0.7307, 0.5063, 0.7355], ["O", 0.5643, 0.5014, 0.8495], ["O", 0.6165, 0.3572, 0.7013], ["In", 0.4167, 0.2554, 0.8593], ["O", 0.7131, 0.4225, 0.782], ["O", 0.2449, 0.2051, 0.6918], ["In", 0.5355, 0.9816, 0.7313], ["O", 0.3737, 0.4972, 0.6989], ["O", 0.9214, 0.0347, 0.7034], ["O", 0.678, 0.8356, 0.9628], ["O", 0.2465, 0.3036, 0.85], ["O", 0.4968, 0.0133, 0.6395], ["O", 0.7627, 0.6959, 0.7885], ["Y", 0.6394, 0.0388, 0.8695], ["O", 0.509, 0.5226, 0.6389], ["O", 0.6683, 0.0168, 0.811], ["O", 0.8408, 0.1553, 0.9635]]}, "structure_after_r2scan": {"lattice_angstrom": [[9.228, 5.328, 0.0], [-9.228, 5.328, 0.0], [0.0, 0.0, 45.34]], "sites_fractional": [["Si", 0.9995, 0.4986, 0.6056], ["Si", 0.1686, 0.8346, 0.604], ["Si", 0.9994, 0.9992, 0.6053], ["Si", 0.1702, 0.3348, 0.604], ["Si", 0.3321, 0.6641, 0.6035], ["Si", 0.3356, 0.1689, 0.6041], ["Si", 0.5026, 0.5062, 0.6041], ["Si", 0.6656, 0.8352, 0.605], ["Si", 0.4975, 0.0024, 0.6052], ["Si", 0.6674, 0.3353, 0.6059], ["Si", 0.8338, 0.6693, 0.6055], ["Si", 0.8338, 0.167, 0.6072], ["C", 0.1649, 0.6653, 0.5908], ["C", 0.3327, 0.0012, 0.5901], ["C", 0.166, 0.1658, 0.591], ["C", 0.3335, 0.4996, 0.5896], ["C", 0.4986, 0.8345, 0.5909], ["C", 0.5016, 0.3359, 0.5907], ["C", 0.6695, 0.6706, 0.5905], ["C", 0.8335, 0.0013, 0.5915], ["C", 0.6672, 0.1674, 0.5918], ["C", 0.8338, 0.5015, 0.5917], ["C", 0.0004, 0.8339, 0.5909], ["C", 0.0005, 0.333, 0.5917], ["Si", 0.1661, 0.6663, 0.5492], ["Si", 0.3335, 0.0004, 0.5489], ["Si", 0.1665, 0.1665, 0.5492], ["Si", 0.3335, 0.4999, 0.5486], ["Si", 0.5001, 0.834, 0.5493], ["Si", 0.5008, 0.3341, 0.5493], ["Si", 0.6679, 0.6678, 0.5492], ["Si", 0.8336, 0.0007, 0.5497], ["Si", 0.6672, 0.167, 0.5498], ["Si", 0.8336, 0.5006, 0.5497], ["Si", 1.0, 0.8336, 0.5493], ["Si", 0.9999, 0.3334, 0.5496], ["C", 0.1667, 0.5, 0.5351], ["C", 0.3333, 0.8333, 0.5351], ["C", 0.1667, 1.0, 0.5351], ["C", 0.3333, 0.3333, 0.5351], ["C", 0.5, 0.6667, 0.5351], ["C", 0.5, 0.1667, 0.5351], ["C", 0.6667, 0.5, 0.5351], ["C", 0.8333, 0.8333, 0.5351], ["C", 0.6667, 1.0, 0.5351], ["C", 0.8333, 0.3333, 0.5351], ["C", 0.0, 0.6667, 0.5351], ["C", 0.0, 0.1667, 0.5351], ["Si", 0.1667, 0.5, 0.4934], ["Si", 0.3333, 0.8333, 0.4934], ["Si", 0.1667, 1.0, 0.4934], ["Si", 0.3333, 0.3333, 0.4934], ["Si", 0.5, 0.6667, 0.4934], ["Si", 0.5, 0.1667, 0.4934], ["Si", 0.6667, 0.5, 0.4934], ["Si", 0.8333, 0.8333, 0.4934], ["Si", 0.6667, 1.0, 0.4934], ["Si", 0.8333, 0.3333, 0.4934], ["Si", 0.0, 0.6667, 0.4934], ["Si", 0.0, 0.1667, 0.4934], ["C", 0.1667, 0.6667, 0.4794], ["C", 0.3333, 0.0, 0.4794], ["C", 0.1667, 0.1667, 0.4794], ["C", 0.3333, 0.5, 0.4794], ["C", 0.5, 0.8333, 0.4794], ["C", 0.5, 0.3333, 0.4794], ["C", 0.6667, 0.6667, 0.4794], ["C", 0.8333, 0.0, 0.4794], ["C", 0.6667, 0.1667, 0.4794], ["C", 0.8333, 0.5, 0.4794], ["C", 0.0, 0.8333, 0.4794], ["C", 0.0, 0.3333, 0.4794], ["Si", 0.1667, 0.6667, 0.4378], ["Si", 0.3333, 0.0, 0.4378], ["Si", 0.1667, 0.1667, 0.4378], ["Si", 0.3333, 0.5, 0.4378], ["Si", 0.5, 0.8333, 0.4378], ["Si", 0.5, 0.3333, 0.4378], ["Si", 0.6667, 0.6667, 0.4378], ["Si", 0.8333, 0.0, 0.4378], ["Si", 0.6667, 0.1667, 0.4378], ["Si", 0.8333, 0.5, 0.4378], ["Si", 0.0, 0.8333, 0.4378], ["Si", 0.0, 0.3333, 0.4378], ["C", 1.0, 0.5, 0.4241], ["C", 0.1667, 0.8333, 0.4241], ["C", 0.0, 0.0, 0.4241], ["C", 0.1667, 0.3333, 0.4241], ["C", 0.3333, 0.6667, 0.4241], ["C", 0.3333, 0.1667, 0.4241], ["C", 0.5, 0.5, 0.4241], ["C", 0.6667, 0.8333, 0.4241], ["C", 0.5, 1.0, 0.4241], ["C", 0.6667, 0.3333, 0.4241], ["C", 0.8333, 0.6667, 0.4241], ["C", 0.8333, 0.1667, 0.4241], ["Si", 1.0, 0.5, 0.3823], ["Si", 0.1667, 0.8333, 0.3823], ["Si", 0.0, 0.0, 0.3823], ["Si", 0.1667, 0.3333, 0.3823], ["Si", 0.3333, 0.6667, 0.3823], ["Si", 0.3333, 0.1667, 0.3823], ["Si", 0.5, 0.5, 0.3823], ["Si", 0.6667, 0.8333, 0.3823], ["Si", 0.5, 1.0, 0.3823], ["Si", 0.6667, 0.3333, 0.3823], ["Si", 0.8333, 0.6667, 0.3823], ["Si", 0.8333, 0.1667, 0.3823], ["C", 0.1667, 0.6667, 0.3684], ["C", 0.3333, 0.0, 0.3684], ["C", 0.1667, 0.1667, 0.3684], ["C", 0.3333, 0.5, 0.3684], ["C", 0.5, 0.8333, 0.3684], ["C", 0.5, 0.3333, 0.3684], ["C", 0.6667, 0.6667, 0.3684], ["C", 0.8333, 0.0, 0.3684], ["C", 0.6667, 0.1667, 0.3684], ["C", 0.8333, 0.5, 0.3684], ["C", 0.0, 0.8333, 0.3684], ["C", 0.0, 0.3333, 0.3684], ["H", 0.1667, 0.6667, 0.3448], ["H", 0.3333, 0.0, 0.3448], ["H", 0.1667, 0.1667, 0.3448], ["H", 0.3333, 0.5, 0.3448], ["H", 0.5, 0.8333, 0.3448], ["H", 0.5, 0.3333, 0.3448], ["H", 0.6667, 0.6667, 0.3448], ["H", 0.8333, 0.0, 0.3448], ["H", 0.6667, 0.1667, 0.3448], ["H", 0.8333, 0.5, 0.3448], ["H", 0.0, 0.8333, 0.3448], ["H", 0.0, 0.3333, 0.3448], ["Si", 0.9984, 0.5013, 0.9997], ["Si", 0.1695, 0.8351, 0.9986], ["Si", 0.0055, 0.0027, 0.9988], ["Si", 0.1647, 0.338, 0.9998], ["Si", 0.3353, 0.6676, 0.9989], ["Si", 0.3353, 0.1648, 0.9988], ["Si", 0.4927, 0.4956, 0.9997], ["Si", 0.6717, 0.8331, 0.9988], ["Si", 0.5032, 0.9978, 0.9982], ["Si", 0.665, 0.3321, 0.999], ["Si", 0.8298, 0.6647, 0.9988], ["Si", 0.8357, 0.1632, 0.9996], ["C", 0.1666, 0.6656, 0.0133], ["C", 0.3353, 0.9986, 0.0134], ["C", 0.1691, 0.1694, 0.0131], ["C", 0.3305, 0.5004, 0.0145], ["C", 0.502, 0.8318, 0.0132], ["C", 0.499, 0.331, 0.0137], ["C", 0.6626, 0.6625, 0.0135], ["C", 0.8359, 0.9979, 0.0138], ["C", 0.6672, 0.1652, 0.013], ["C", 0.8308, 0.4984, 0.0136], ["C", 0.9985, 0.8315, 0.0131], ["C", 0.997, 0.3332, 0.014], ["Si", 0.1672, 0.6669, 0.0549], ["Si", 0.3344, 0.0003, 0.0548], ["Si", 0.1677, 0.1677, 0.0549], ["Si", 0.3333, 0.5008, 0.0554], ["Si", 0.5008, 0.8334, 0.0548], ["Si", 0.5003, 0.3332, 0.0551], ["Si", 0.6663, 0.6663, 0.055], ["Si", 0.8343, 0.9999, 0.0552], ["Si", 0.6671, 0.1669, 0.0548], ["Si", 0.8332, 0.5, 0.0551], ["Si", 0.0001, 0.8334, 0.0548], ["Si", 0.9998, 0.3338, 0.0553], ["C", 0.1667, 0.5, 0.0693], ["C", 0.3333, 0.8333, 0.0693], ["C", 0.1667, 1.0, 0.0693], ["C", 0.3333, 0.3333, 0.0693], ["C", 0.5, 0.6667, 0.0693], ["C", 0.5, 0.1667, 0.0693], ["C", 0.6667, 0.5, 0.0693], ["C", 0.8333, 0.8333, 0.0693], ["C", 0.6667, 1.0, 0.0693], ["C", 0.8333, 0.3333, 0.0693], ["C", 0.0, 0.6667, 0.0693], ["C", 0.0, 0.1667, 0.0693], ["Si", 0.1667, 0.5, 0.1111], ["Si", 0.3333, 0.8333, 0.1111], ["Si", 0.1667, 1.0, 0.1111], ["Si", 0.3333, 0.3333, 0.1111], ["Si", 0.5, 0.6667, 0.1111], ["Si", 0.5, 0.1667, 0.1111], ["Si", 0.6667, 0.5, 0.1111], ["Si", 0.8333, 0.8333, 0.1111], ["Si", 0.6667, 1.0, 0.1111], ["Si", 0.8333, 0.3333, 0.1111], ["Si", 0.0, 0.6667, 0.1111], ["Si", 0.0, 0.1667, 0.1111], ["C", 0.1667, 0.6667, 0.125], ["C", 0.3333, 0.0, 0.125], ["C", 0.1667, 0.1667, 0.125], ["C", 0.3333, 0.5, 0.125], ["C", 0.5, 0.8333, 0.125], ["C", 0.5, 0.3333, 0.125], ["C", 0.6667, 0.6667, 0.125], ["C", 0.8333, 0.0, 0.125], ["C", 0.6667, 0.1667, 0.125], ["C", 0.8333, 0.5, 0.125], ["C", 0.0, 0.8333, 0.125], ["C", 0.0, 0.3333, 0.125], ["Si", 0.1667, 0.6667, 0.1666], ["Si", 0.3333, 0.0, 0.1666], ["Si", 0.1667, 0.1667, 0.1666], ["Si", 0.3333, 0.5, 0.1666], ["Si", 0.5, 0.8333, 0.1666], ["Si", 0.5, 0.3333, 0.1666], ["Si", 0.6667, 0.6667, 0.1666], ["Si", 0.8333, 0.0, 0.1666], ["Si", 0.6667, 0.1667, 0.1666], ["Si", 0.8333, 0.5, 0.1666], ["Si", 0.0, 0.8333, 0.1666], ["Si", 0.0, 0.3333, 0.1666], ["C", 1.0, 0.5, 0.1804], ["C", 0.1667, 0.8333, 0.1804], ["C", 0.0, 0.0, 0.1804], ["C", 0.1667, 0.3333, 0.1804], ["C", 0.3333, 0.6667, 0.1804], ["C", 0.3333, 0.1667, 0.1804], ["C", 0.5, 0.5, 0.1804], ["C", 0.6667, 0.8333, 0.1804], ["C", 0.5, 1.0, 0.1804], ["C", 0.6667, 0.3333, 0.1804], ["C", 0.8333, 0.6667, 0.1804], ["C", 0.8333, 0.1667, 0.1804], ["Si", 1.0, 0.5, 0.2221], ["Si", 0.1667, 0.8333, 0.2221], ["Si", 0.0, 0.0, 0.2221], ["Si", 0.1667, 0.3333, 0.2221], ["Si", 0.3333, 0.6667, 0.2221], ["Si", 0.3333, 0.1667, 0.2221], ["Si", 0.5, 0.5, 0.2221], ["Si", 0.6667, 0.8333, 0.2221], ["Si", 0.5, 1.0, 0.2221], ["Si", 0.6667, 0.3333, 0.2221], ["Si", 0.8333, 0.6667, 0.2221], ["Si", 0.8333, 0.1667, 0.2221], ["C", 0.1667, 0.6667, 0.236], ["C", 0.3333, 0.0, 0.236], ["C", 0.1667, 0.1667, 0.236], ["C", 0.3333, 0.5, 0.236], ["C", 0.5, 0.8333, 0.236], ["C", 0.5, 0.3333, 0.236], ["C", 0.6667, 0.6667, 0.236], ["C", 0.8333, 0.0, 0.236], ["C", 0.6667, 0.1667, 0.236], ["C", 0.8333, 0.5, 0.236], ["C", 0.0, 0.8333, 0.236], ["C", 0.0, 0.3333, 0.236], ["H", 0.1667, 0.6667, 0.2596], ["H", 0.3333, 0.0, 0.2596], ["H", 0.1667, 0.1667, 0.2596], ["H", 0.3333, 0.5, 0.2596], ["H", 0.5, 0.8333, 0.2596], ["H", 0.5, 0.3333, 0.2596], ["H", 0.6667, 0.6667, 0.2596], ["H", 0.8333, 0.0, 0.2596], ["H", 0.6667, 0.1667, 0.2596], ["H", 0.8333, 0.5, 0.2596], ["H", 0.0, 0.8333, 0.2596], ["H", 0.0, 0.3333, 0.2596], ["O", 0.179, 0.5102, 0.847], ["O", 0.447, 0.2944, 0.9076], ["O", 0.9963, 0.4942, 0.6425], ["Y", 0.2552, 0.2703, 0.9333], ["O", 0.6311, 0.8486, 0.7014], ["O", 0.0086, 0.1259, 0.8268], ["O", 0.6605, 0.3294, 0.9625], ["Y", 0.4902, 0.3625, 0.6687], ["O", 0.763, 0.1879, 0.7288], ["O", 0.8299, 0.8618, 0.8492], ["O", 0.8086, 0.544, 0.9054], ["O", 0.4198, 0.5842, 0.8082], ["Y", 0.9486, 0.6333, 0.7995], ["O", 0.9828, 0.3908, 0.9075], ["O", 0.1705, 0.8352, 0.9634], ["O", 0.0923, 0.8397, 0.6984], ["O", 0.8391, 0.6795, 0.6423], ["O", 0.3296, 0.6559, 0.6392], ["O", 0.5288, 0.4678, 0.7513], ["Y", 0.6068, 0.2021, 0.7993], ["O", 0.0258, 0.0153, 0.9632], ["Y", 0.4175, 0.5593, 0.8629], ["In", 0.1676, 0.5308, 0.9338], ["O", 0.6603, 0.8374, 0.6409], ["O", 0.2654, 0.68, 0.6945], ["Y", 0.1217, 0.665, 0.7283], ["In", 0.33, 0.3121, 0.7339], ["O", 0.4494, 0.9244, 0.9003], ["O", 0.8761, 0.234, 0.8597], ["In", 0.7743, 0.6795, 0.873], ["In", 0.0046, 0.6691, 0.6658], ["O", 0.4665, 0.9983, 0.7746], ["Y", 0.1994, 0.1918, 0.7999], ["O", 0.4676, 0.4765, 0.9645], ["In", 0.0779, 0.1668, 0.6709], ["O", 0.8172, 0.6532, 0.9631], ["Y", 0.8026, 0.3034, 0.6769], ["O", 0.6706, 0.216, 0.9052], ["In", 0.8209, 0.3003, 0.939], ["O", 0.7523, 0.6682, 0.7109], ["O", 0.0646, 0.5314, 0.7681], ["Y", 0.8208, 0.4006, 0.8724], ["Y", 0.8476, 0.9141, 0.8033], ["O", 0.5102, 0.9912, 0.9625], ["Y", 0.5766, 0.5028, 0.8005], ["O", 0.278, 0.0155, 0.8689], ["Y", 0.4765, 0.8327, 0.6688], ["O", 0.9094, 0.6052, 0.846], ["O", 0.3412, 0.1714, 0.6401], ["Y", 0.9752, 0.2267, 0.7394], ["O", 0.2478, 0.103, 0.7555], ["O", 0.9903, 0.5026, 0.9631], ["O", 0.1035, 0.9525, 0.8126], ["In", 0.9028, 0.234, 0.8144], ["O", 0.1837, 0.3361, 0.6404], ["O", 0.0712, 0.1478, 0.9023], ["O", 0.3403, 0.6693, 0.9627], ["Y", 0.8043, 0.8321, 0.6751], ["In", 0.196, 0.5167, 0.8003], ["In", 0.0926, 0.3235, 0.8756], ["O", 0.4414, 0.9713, 0.7025], ["O", 0.0491, 0.3255, 0.6948], ["In", 0.8892, 0.9848, 0.9299], ["O", 0.9268, 0.5217, 0.7029], ["O", 0.9642, 0.0482, 0.7649], ["O", 0.1967, 0.3468, 0.7654], ["O", 0.5885, 0.6525, 0.9019], ["Y", 0.4589, 0.0995, 0.9272], ["O", 0.3392, 0.1614, 0.9629], ["Y", 0.2703, 0.8005, 0.8673], ["O", 0.8384, 0.1718, 0.6431], ["In", 0.5645, 0.6615, 0.7282], ["O", 0.0668, 0.7913, 0.7592], ["O", 0.4332, 0.2513, 0.8069], ["O", 0.9953, 0.9917, 0.6419], ["Y", 0.0039, 0.7203, 0.9313], ["In", 0.0451, 0.949, 0.7346], ["Y", 0.2986, 0.0042, 0.6749], ["O", 0.951, 0.8515, 0.9026], ["O", 0.724, 0.9711, 0.9076], ["In", 0.2515, 0.9376, 0.7849], ["O", 0.2803, 0.4646, 0.9048], ["In", 0.2312, 0.4972, 0.673], ["O", 0.6136, 0.2191, 0.8474], ["Y", 0.0646, 0.0073, 0.8636], ["O", 0.1715, 0.834, 0.6402], ["O", 0.1588, 0.3528, 0.9642], ["Y", 0.6212, 0.5011, 0.9314], ["Y", 0.4824, 0.8218, 0.804], ["O", 0.4727, 0.7977, 0.8527], ["O", 0.5679, 0.8049, 0.7602], ["O", 0.2467, 0.7604, 0.8098], ["Y", 0.5261, 0.8063, 0.9295], ["O", 0.6677, 0.3392, 0.6419], ["O", 0.163, 0.6902, 0.9065], ["Y", 0.7352, 0.4749, 0.7333], ["O", 0.5839, 0.497, 0.8502], ["O", 0.6195, 0.3249, 0.7003], ["In", 0.4349, 0.2479, 0.8599], ["O", 0.74, 0.4231, 0.783], ["O", 0.2695, 0.1893, 0.694], ["In", 0.5842, 0.982, 0.7342], ["O", 0.3979, 0.4885, 0.7004], ["O", 0.9493, 0.0273, 0.7046], ["O", 0.6847, 0.8345, 0.9632], ["O", 0.2647, 0.2912, 0.8509], ["O", 0.4813, 0.0004, 0.6411], ["O", 0.7838, 0.6949, 0.7912], ["Y", 0.6519, 0.0335, 0.87], ["O", 0.507, 0.5199, 0.6393], ["O", 0.6936, 0.0267, 0.8134], ["O", 0.8428, 0.154, 0.9639]]}, "definitions": "The barrier for holes is the channel's valence edge less the insulator's, and that for electrons is the insulator's conduction edge less the channel's. By our own rule, the glass's valence edge passes over one filled level for every 20 anions, which in oxides usually puts it 0.2 to 0.7 eV under the highest, and with nitrogen can put it further. Its conduction edge passes over up to as many empty levels that are spread over fewer than ten atoms.", "run_times": ["r²SCAN and HSE06 on the channel's crystal (8 atoms): 8 s on 16 vCPUs (Intel Xeon).", "melt, quench and vibrations of the glass with PET-MAD, 6 runs (105 atoms): 2,393 to 2,905 s each on 4 vCPUs (AMD EPYC).", "r²SCAN relaxation of the glass in the DFT code, 6 runs (105 atoms): 129 to 949 s each on 16 vCPUs (AMD EPYC, Intel Xeon).", "levels of the glass in the DFT code, once with HSE06 and twice with dielectric-dependent PBE0, 6 runs (105 atoms): 216 to 539 s each on 16 vCPUs (AMD EPYC, Intel Xeon).", "melt and quench of the insulator on the channel with PET-MAD, 10 runs (280 atoms): 913 to 1,660 s each on 16 vCPUs (AMD EPYC, Intel Xeon).", "r²SCAN relaxation of the stack in the DFT code, 10 runs (376 atoms): 301 to 794 s each on 16 vCPUs (Intel Xeon)."]}